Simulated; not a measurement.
{"formula": "HfTi5", "space_group": "Immm", "property": "magnetic ground state among collinear orders", "method": {"name": "r²SCAN", "program": "dft", "known_error": "On metals with no moment on V to Ni or in an f shell in our tests, it told rightly whether a magnet has a net moment or is an antiferromagnet in 4 of 7, gave moments to 7 of 18 that have no magnetic order, and made weak magnets' moments several times too large. Its competing phases and elements may have used any of our builds. Put on one zero, their energies agreed within 0.13 meV per atom in nine of ten, but about one magnetic run in fifty ended in another state."}, "notes": ["The moments are spins alone, and a site's is that within a sphere whose radius is about 0.4 of its atom's shortest bond.", "A label such as Ti2 counts that element's sites, in the structure's order.", "The values with spin–orbit coupling rest on a further run, with no atom moved and the spins started along c. All the others leave it out."], "caution": "Some of these results are doubtful; see the notes after them.", "values": {"magnetic_order": "antiferromagnetic", "kind_of_order_is_decided_in_this_method": true, "net_moment_μB_per_formula_unit": 0.0, "site_moments_μB": {"Ti2": [0.65, -0.65]}, "with_spin_orbit": {"sizes_of_spin_moments_μB": {"Ti": {"from": 0.0, "to": 0.64}}}, "without_it_on_the_same_k_points": {"sizes_of_spin_moments_μB": {"Ti": {"from": 0.0, "to": 0.64}}}, "list_of_orders": [{"order": "the ground state's order (spins opposed in all of the Ti2–Ti2 pairs at 2.68 Å)", "energy_meV_per_magnetic_atom": -9.4}, {"order": "no moments", "energy_meV_per_magnetic_atom": 0}]}, "structure": {"cell": {"a": 4.677, "b": 5.753, "c": 8.118}, "sites": [["Hf", "2a", 0, 0, 0], ["Ti", "2d", 0.5, 0, 0.5], ["Ti", "8l", 0, 0.2482, 0.3333]], "relaxed_in": "r²SCAN", "starting_structure": "a calculated one from the Alexandria database"}, "ground_state": {"method": "r²SCAN", "program": "dft", "energy_above_hull_meV_per_atom": 6}, "notes_on_the_results": {"notes": ["By their coarse meshes of k-points, the list's energies can be several meV off.", "Spins are opposed in all of the Ti2–Ti2 pairs at 2.70 Å and in none at 2.86 Å. The spins form alternating (001) layers, 1.4 to 2.7 Å apart. Only some starts reach its moments, and DFT often gives such a metal moments that the real one lacks, so this one's may not be real.", "This is the lowest state found from nine collinear starts. The list's distances and energies, per magnetic atom, are from rougher runs with fewer k-points, on the structure relaxed from parallel spins. With the two compared states relaxed and with the full k-points, this state lies 12.7 meV per magnetic atom below the state without moments. The atoms that count as magnetic here are 4/5 of the Ti."]}}